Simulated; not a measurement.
{"formula": "CaGa3Ge", "space_group": "Cm", "property": "optical response and colour of a metal", "method": {"name": "r²SCAN", "program": "dft", "known_error": "In our tests on 21 metals, its reflectance near 633 nm missed the measured one by 4 percentage points in the median, but by 19 to 28 in copper, TiN and AuAl₂, and in an earlier test by 38 in VN."}, "notes": ["The spectrum is that of independent particles, without local fields or spin–orbit coupling. The free electrons' damping isn't calculated, but taken as 0.1 eV. The transitions between bands are smeared by 0.1 eV, and their lifetimes, which would smooth peaks and dips, are left out.", "A reflectance is a flat surface's at normal incidence, and the colour is that of its mirror reflection in daylight. They and ε are means over polarisations. The film is free-standing and has that mean ε, and the sunlight is AM1.5G. The sphere is far smaller than the wavelength, and a value for a range is a mean over photon energy.", "The lowest plasmon is taken as the first energy at which ε₁ rises through zero with an ε₂ under 2, or under 5 if that zero is sharp. The strongest peak of energy loss can lie far higher. Over 8 eV ε₁ often grazes zero, so the plasmon can be many eV wide, and another zero could have counted. Its energy hasn't been tested against measurement."], "structure": {"cell": {"a": 6.39, "b": 5.8, "c": 5.879, "beta": 107.99}, "sites": [["Ca", "2a", 0, 0, 0], ["Ga", "2a", 0.4005, 0, 0.7735], ["Ga", "4b", 0.0216, 0.22, 0.5077], ["Ge", "2a", 0.6072, 0, 0.2167]], "relaxed_in": "r²SCAN", "starting_structure": "a calculated one from the Alexandria database"}, "values": {"unscreened_plasma_energy_of_free_electrons_eV": 4.65, "least_unscreened_plasma_energy_over_polarisations_eV": 3.06, "polarisation_of_plasmon_and_onset": "in the direction in which the crystal conducts best", "lowest_plasmon_eV": 13.37, "interband_onset_eV": null, "reflectance_percent": {"450 nm": 60, "550 nm": 62, "633 nm": 60, "650 nm": 60}, "permittivity_at_633_nm": {"ε1": 2.8, "ε2": 31}, "interband_ε2": {"0.5 eV": 20, "0.75 eV": 25, "1 eV": 28, "1.25 eV": 31, "1.5 eV": 31, "2 eV": 30, "3 eV": 21, "5 eV": 6.2}, "colour_CIELAB": {"L*": 82, "a*": -1, "b*": 1, "C*": 1}, "sunlight_absorbed_by_an_opaque_piece_percent": 40, "daylight_through_a_10_nm_film_percent": 14, "width_of_hyperbolic_range_eV": 0.04, "absorption_of_a_small_sphere_in_water_um2_per_um3": {"400 to 700 nm": 9.9, "700 to 1350 nm": 3.5}, "mean_interband_ε2_from_800_to_2500_nm": 27}, "ground_state": {"method": "r²SCAN", "program": "dft", "energy_above_hull_meV_per_atom": 84, "magnetic_order": "none"}, "notes_on_the_results": {"notes": ["The free electrons' plasma energy is 4.65 eV (6.5 at 49° from a, 3.6 along b and 3.1 at 31° from c). The plasmon is given for light polarised in the direction in which the crystal conducts best. With the transitions between bands, the lowest plasmon lies at 13.37 eV, where that polarisation's ε₁ rises through zero and ε₂, with the free electrons' part, is 0.21.", "Up to 8 eV, the mean ε₂ of the transitions between bands has a local peak of 32 at 1.8 eV. For light polarised in the direction in which the crystal conducts best, the ε₂ of the transitions between bands is already over 1 at 0.3 eV, the lowest energy that is looked at, so no onset is given. A clear window, in which it stays under 1 just above the plasmon, is looked for only where the plasmon lies under 5 eV.", "At 633 nm, by axis, ε is −6.0 + 32i at 37° from a, 4.0 + 33i along b and 10 + 28i at 19° from c. Depending on the polarisation, the reflectance runs from 55 to 64%, a contrast of 9 points.", "The absorption of a small sphere of it in water has no strong, clear peak between 0.5 and 5 eV, but rises to 66 μm² per μm³ by 5 eV. The sphere's plasmon needs ε₁ near −3.5 and a small ε₂.", "From 0.52 eV to 3.11 eV, ε₁ is negative for one polarisation and positive for another. But to count as hyperbolic it has to be larger in size than ε₂ in both, and no such range is 0.05 eV wide. Within that stretch it comes nearest at 0.67 eV, where ε is −55 + 51i at 49° from a and 15 + 13i at 31° from c."]}, "run_times": {"this_property": ["r²SCAN single point with independent-particle optics (5 atoms, 600 k-points, 68 bands, k·p interpolation between the k-points): 98 s on 4 vCPUs (AMD EPYC)."]}}